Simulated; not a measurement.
{"property": "formation energy and charge levels of a defect in a 2D semiconductor or insulator", "host": "monolayer WSi₂N₄ (MoSi₂N₄ type (α₁))", "formula": "WSi2N4", "defect": "an adatom of F", "symbol": "F_ad", "series": ["Adatoms on monolayer WSi₂N₄, with what is put in changing", "Monolayers with F as an adatom, with the host changing"], "method": "Plane-wave PAW DFT in our DFT code, on a free-standing monolayer that repeats only in its plane, with no symmetry and no vibrations. r²SCAN+rVV10 made 83 rough relaxations in a cell of 112 sites at one k-point, from different sites, remade bonds, random moves and net spins, and from the lowest neutral shapes among 120 relaxations in a learned potential. The search had no starts from the learned potential PET-MAD. In 3,051 other cases its starts gave a neutral form over 0.1 eV (4% of a typical gap) below the other first starts' in 1.0%, and such a form of another defect in 2.4%. That test covered only neutral states. r²SCAN+rVV10 relaxed the lowest few at each charge in the main cell of 252 sites at Γ, and HSE06, which has no dispersion here, relaxed the lowest few of those, and each charge's shape at the next. r²SCAN+rVV10 also tried HSE06's lowest. rev-vdW-DF2 relaxed only r²SCAN+rVV10's lowest, or failing that HSE06's. Each of these three functionals has its own lattice, which is held. Forces were brought under 0.025 eV/Å. The charges from −2 to +2 were tried. The screened hybrid is a single point on HSE06's structure. It is r²SCAN with a share of exact exchange that follows the sheet's calculated screening, from 11% at short range to 100% at long range. Spin–orbit coupling is only in the values that name it, which are single points with any moment along the normal. Each listed charge's lowest state in the main cell was tested by our DFT code's search for lower electronic states. A charged cell is corrected to a lone defect by our own form of the dielectric-slab correction (after Komsa and others, Phys. Rev. X 4, 031044), with r²SCAN+rVV10's static polarisabilities and the far atoms' potentials.", "lab_check_and_known_error": "This kind missed its lab check for levels, sites and ionisation energies, and passed it for the type of doping. The levels were measured by tunnelling in Mo and W dichalcogenides on substrates, while these sheets are free, and are themselves uncertain by 0.1 to 0.35 eV. With spin–orbit shifts added, HSE06's one-electron levels missed 21 measured depths by 0.30 eV on average (14% of the gap, against a mark of 10%), mostly by being shallower, and ordered 87% of clearly different pairs rightly. Its charge transition levels missed 12 by 0.29 eV (15%), the screened hybrid's by 0.27 (14%), and both ordered only 55% rightly. HSE06 had the measured type of doping in 24 of 26 cases, and the site, shape or spin in 10 of 14, some of them measured on thicker crystals, and two hosts' ionisation energies missed by 3% on average. Before doubtful measurements were set aside those were 25 of 29, 10 of 15 and, for three hosts, 6%. No formation energy was checked against a measurement. In r²SCAN+rVV10, and mostly in Mo and W dichalcogenides, a cell about twice as large moved formation energies and levels by 0.02 eV on average (under 1% of the mean energy or gap), though a shallow carrier's can move by 0.2. In that functional VASP repeated 49 formation energies to 0.02 eV on average (0.7% of their mean size), and 99 levels to under 0.01 eV (0.3% of the gap). In 59 cases from across this kind, a search with three times the starts found an HSE06 state that was over 0.1 eV lower (4% of a typical gap) at 10 of 195 charges, by up to 0.85 eV, though at none in a Mo or W dichalcogenide.", "definitions": "A defect counts as named while its guests stay near their sites and no other atom leaves its own by most of a bond. Other defects of the same atoms, such as swaps, weren't searched in full. Charge transition levels are thermodynamic, between the lowest shapes and spins found at each charge, and include the weakly screened energy of charging a sheet in vacuum. Of the band gaps, only the screened hybrid's and G₀W₀'s have that energy too, so a level just beyond another method's edge (a negative depth) can be inside a free sheet's gap. The screened hybrid's depths can be a few tenths of an eV too large, as its gap is mostly wider than G₀W₀'s and lacks spin–orbit coupling. A substrate or a dielectric would narrow the gap, and make donors and acceptors shallower. A carrier spreads over the cell if its mean weight on the outer half of the atoms is over 60% of that on all. A charge that is only such a carrier isn't counted, and a method that doesn't hold a charge has no value for its levels. A defect that is positive at mid-gap acts as a donor, and one that is negative as an acceptor, while a neutral one may still be a deep trap. There two charges are given where a level lies within 0.1 eV, and a neutral defect's spread carrier counts as given up. The screening length is 2π times the in-plane polarisability. One-electron levels are Kohn–Sham eigenvalues above that method's valence band, aligned by the far atoms with no charge correction. They're among the ten bands on either side of the last filled one, less those that spread over the cell. Without spin or spin–orbit coupling each holds two electrons. HSE06's solid reservoirs have r²SCAN+rVV10's cells, which are scaled to its own minimum unless they hold layers, chains or molecules. In a limit that is rich in one of the host's elements, the monolayer sets the other's, and no further compound is considered. A method in which the monolayer is unstable against its elements has no such limits. Heights count from the bent sheet, and nearest atoms are in Å from the defect's middle, with z along the normal. Moments are Hirshfeld's. A small v is a vacancy.", "notes": ["At the charge +2, r²SCAN+rVV10 didn't hold a further hole at the defect.", "At the charge -2, r²SCAN+rVV10 didn't hold a further electron at the defect."], "host_values": {"lattice_constants_Å": {"HSE06": [2.889], "r²SCAN+rVV10": [2.892], "rev-vdW-DF2": [2.907]}, "bonds_in_HSE06_Å": {"Si–N": [1.73, 1.74], "W–N": [2.08]}, "band_gap_eV": {"HSE06": 2.64, "screened hybrid": 3.26, "r²SCAN+rVV10": 2.24, "rev-vdW-DF2": 2.08, "r²SCAN+rVV10 with spin–orbit coupling": 2.23, "G₀W₀ from r²SCAN, on HSE06's structure": 3.07}, "valence_band_from_the_vacuum_eV": {"HSE06": -5.48, "screened hybrid": -5.79, "r²SCAN+rVV10": -5.22, "rev-vdW-DF2": -5.35, "r²SCAN+rVV10 with spin–orbit coupling": -5.22}, "static_screening_length_in_r²SCAN+rVV10_Å": 46.8, "formation_energy_eV_per_formula_unit": {"HSE06": -7.08, "r²SCAN+rVV10": -7.95, "rev-vdW-DF2": -7.24}}, "formation_energy_when_neutral_eV": {"from F₂ gas": {"HSE06": -2.41, "r²SCAN+rVV10": -2.78, "rev-vdW-DF2": -2.64}}, "energy_released_as_the_free_neutral_atom_joins_the_sheet_eV": {"HSE06": 3.18, "r²SCAN+rVV10": 3.64, "rev-vdW-DF2": 3.82}, "charge_with_the_Fermi_level_at_mid_gap": {"HSE06": "-1", "screened hybrid": "-1", "r²SCAN+rVV10": "-1", "rev-vdW-DF2": "-1"}, "charges_stable_within_the_gap": {"HSE06": [0, -1], "screened hybrid": [1, 0, -1]}, "charge_transition_levels": [{"transition": "(+1/0)", "caution": "Some of these results are doubtful; see the notes after them.", "from_the_vacuum_eV": {"HSE06": -5.62, "screened hybrid": -5.57}, "above_the_valence_band_eV": {"HSE06": -0.13, "screened hybrid": 0.22}, "below_the_conduction_band_eV": {"HSE06": 2.77, "screened hybrid": 3.04}, "notes_on_the_results": {"caution": ["The defect overlaps its images, so this value depends on the cell's size."]}}, {"transition": "(0/-1)", "from_the_vacuum_eV": {"HSE06": -4.78, "screened hybrid": -4.74, "r²SCAN+rVV10": -4.63, "rev-vdW-DF2": -4.77, "r²SCAN+rVV10 with spin–orbit coupling": -4.63}, "above_the_valence_band_eV": {"HSE06": 0.7, "screened hybrid": 1.06, "r²SCAN+rVV10": 0.58, "rev-vdW-DF2": 0.57, "r²SCAN+rVV10 with spin–orbit coupling": 0.58}, "below_the_conduction_band_eV": {"HSE06": 1.94, "screened hybrid": 2.2, "r²SCAN+rVV10": 1.66, "rev-vdW-DF2": 1.51, "r²SCAN+rVV10 with spin–orbit coupling": 1.64}}], "agreement_of_the_methods": "HSE06, r²SCAN+rVV10 and rev-vdW-DF2 agree on the sign of the formation energy from the elements, and span 0.37 eV, or 13% of the largest. HSE06, screened hybrid, r²SCAN+rVV10 and rev-vdW-DF2 agree on its charge at mid-gap. From the vacuum, the 2 functionals' (+1/0) levels span 0.05 eV, or 2% of HSE06's gap. From the vacuum, the 4 functionals' (0/-1) levels span 0.15 eV, or 6% of HSE06's gap.", "states": [{"charge": 1, "method": "HSE06", "net_spin_μB": 0, "structure": "One Si lies 1.04 Å outwards from a site of Si, with 1 F at 1.58 Å and 3 N at 1.74 Å. From it, that site's other neighbours are 1 N at 2.90 Å. One F lies 2.12 Å beyond the sheet's outer plane of atoms, in line with a site of Si along the normal, with 1 Si at 1.58 Å.", "Bader_charges_e": ["Si +3.24", "F -0.86"], "one_electron_levels_in_the_gap_eV": {"HSE06": ["0.33: empty, 52% on W, 41% on N, 7% on Si"]}, "charge_correction_eV": 1.02, "nearest_atoms": ["Si 0.00 0.00 4.01", "F 0.00 0.00 5.58", "N -1.45 -0.84 3.52", "N 0.00 1.68 3.52", "N 1.45 -0.84 3.52", "N 0.00 0.00 1.11", "Si 1.43 2.48 2.97", "Si 2.86 0.00 2.97", "Si -1.43 -2.48 2.97", "Si -2.86 0.00 2.97", "Si -1.43 2.48 2.97", "Si 1.43 -2.48 2.97"]}, {"charge": 0, "method": "HSE06", "net_spin_μB": 1, "structure": "One Si lies 1.02 Å outwards from a site of Si, with 1 F at 1.59 Å and 3 N at 1.74 Å. From it, that site's other neighbours are 1 N at 2.86 Å. One F lies 2.12 Å beyond the sheet's outer plane of atoms, in line with a site of Si along the normal, with 1 Si at 1.59 Å.", "largest_moments_μB": ["N 0.18", "W 0.07", "W 0.07", "W 0.07"], "Bader_charges_e": ["Si +3.24", "F -0.87"], "one_electron_levels_in_the_gap_eV": {"HSE06": ["0.53: down, empty, 48% on W, 46% on N, 6% on Si"], "r²SCAN+rVV10 with spin–orbit coupling": ["0.26: empty"]}, "nearest_atoms": ["Si 0.00 0.00 3.99", "F 0.00 0.00 5.58", "N -1.46 -0.84 3.53", "N 0.00 1.68 3.53", "N 1.46 -0.84 3.53", "N 0.00 0.00 1.13", "Si 1.43 2.48 2.97", "Si 2.86 0.00 2.97", "Si -1.43 -2.48 2.97", "Si -2.86 0.00 2.97", "Si -1.43 2.48 2.97", "Si 1.43 -2.48 2.97"]}, {"charge": -1, "method": "HSE06", "net_spin_μB": 0, "structure": "One Si lies 0.96 Å outwards from a site of Si, with 1 F at 1.60 Å and 3 N at 1.74 Å. From it, that site's other neighbours are 1 N at 2.76 Å. One F lies 2.56 Å outwards from a site of Si, with 1 Si at 1.60 Å.", "Bader_charges_e": ["Si +3.23", "F -0.88"], "one_electron_levels_in_the_gap_eV": {"HSE06": ["0.25: filled, 52% on W, 42% on N, 7% on Si"], "r²SCAN+rVV10 with spin–orbit coupling": ["0.25 (×2): filled"]}, "charge_correction_eV": 1.18, "nearest_atoms": ["Si 0.00 0.00 3.94", "F 0.00 0.00 5.54", "N -1.47 -0.85 3.54", "N 0.00 1.70 3.54", "N 1.47 -0.85 3.54", "N 0.00 0.00 1.19", "Si 2.87 0.00 2.97", "Si -1.43 -2.48 2.97", "Si -2.86 0.00 2.97", "Si 1.44 -2.48 2.97", "Si 1.43 2.48 2.97", "Si -1.43 2.48 2.97"]}], "run_times": ["r²SCAN+rVV10 single point in our DFT code (112 atoms): 21 s on 4 vCPUs (AMD EPYC).", "r²SCAN+rVV10 rough relaxations of the search, up to eight in turn, in our DFT code, 14 runs (113 atoms): 74 to 18,144 s each on 4 vCPUs (AMD EPYC 9755).", "relaxations with a learned potential, and not DFT (113 atoms): 6 s on one shared H100.", "r²SCAN+rVV10 single point in our DFT code, 4 runs (252 to 253 atoms): 49 to 251 s each on 16 vCPUs (AMD EPYC, AMD EPYC 9755).", "r²SCAN+rVV10 relaxation in our DFT code, 4 runs (253 atoms): 146 to 316 s each on 16 vCPUs (AMD EPYC 9755).", "HSE06 single point in our DFT code (252 atoms): 15 s on one H200.", "HSE06 relaxation in our DFT code, 3 runs (253 atoms): 15 to 24 s each on one H100.", "r²SCAN+rVV10 relaxation in our DFT code, in which at least one calculation stopped for want of memory (253 atoms): 8,884 s on 16 vCPUs (AMD EPYC 9755).", "r²SCAN+rVV10 relaxation in our DFT code (253 atoms): 103 s on one H100.", "HSE06 search for a lower electronic state in our DFT code, 3 runs (253 atoms): 53 to 93 s each on one H100.", "screened hybrid single point in our DFT code (252 atoms): 31 s on one H200.", "screened hybrid single point with a search for a lower electronic state in our DFT code, 3 runs (253 atoms): 62 to 130 s each on one H100.", "rev-vdW-DF2 single point in our DFT code (252 atoms): 57 s on 16 vCPUs (AMD EPYC).", "rev-vdW-DF2 relaxation with a search for a lower electronic state in our DFT code, 3 runs (253 atoms): 196 to 482 s each on 16 vCPUs (AMD EPYC 9755, Intel Xeon 6975P-C).", "r²SCAN+rVV10 search for a lower electronic state in our DFT code, 2 runs (253 atoms): 575 to 607 s each on 16 vCPUs (AMD EPYC 9755).", "r²SCAN+rVV10 spin–orbit single point in our DFT code (252 atoms): 18 s on one H200.", "r²SCAN+rVV10 spin–orbit single point with a search for a lower electronic state in our DFT code, 2 runs (253 atoms): 27 to 44 s each on one H100."]}